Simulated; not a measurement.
{"formula": "Ti2Cr2C3", "space_group": "C2/m", "property": "Bader charges", "method": {"name": "r²SCAN, with Bader's analysis of the density", "program": "our DFT code", "known_error": "In our tests on over 100 crystals, our DFT code's and VASP's mean charges of an element differed by 0.01 e in the median, and by about 0.3 e at most, in perchlorates, where our DFT code's match a calculation with all the electrons."}, "notes": ["Sites are numbered by element in the order of the structure's list, and are given only where an element's atoms differ by 0.05 e or more.", "A Bader charge is not an oxidation state: in a salt it's usually smaller, and in an alloy it also counts how the atoms share the space.", "Our own script averages the atoms' charges, and gives any maximum of the density on a bond between two like atoms of a non-metal or metalloid to those atoms.", "Electrons between the atoms, as in an electride, count as an atom's unless the density has a maximum there.", "The remaining notes are on the crystal's structure and ground state.", "r²SCAN puts the magnetic metals Cr, Fe and Co too low in energy beside many of their compounds, so one that has been made can seem unstable, most of all where that element is among its competing phases.", "r²SCAN can give a metal moments that are too large, or that the real one lacks, and can choose the wrong order."], "caution": "The crystal's structure or ground state is in some doubt; see the notes after the results.", "values": {"mean_charges_e": {"Ti": 1.65, "Cr": 0.98, "C": -1.75}, "charges_of_unlike_sites_e": {"C1": -1.84, "C2": -1.71}, "mean_basin_volumes_Å3": {"Ti": 8.9, "Cr": 10.7, "C": 11.4}}, "structure": {"cell": {"a": 10.034, "b": 2.995, "c": 5.098, "beta": 106.27}, "sites": [["Ti", "4i", 0.382, 0, 0.1383], ["Cr", "4i", 0.1477, 0, 0.3466], ["C", "2a", 0, 0, 0], ["C", "4i", 0.2438, 0, 0.7428]], "relaxed_in": "r²SCAN", "starting_structure": "a calculated one, made by putting other elements into a structure from the Materials Project or the Crystallography Open Database and relaxing it with the learned potential PET-OMat"}, "ground_state": {"method": "r²SCAN", "program": "our DFT code", "energy_above_hull_meV_per_atom": 27, "magnetic_order": "antiferromagnetic"}, "notes_on_the_results": {"notes": ["The remaining notes are on the crystal's structure and ground state.", "In its magnetic order, a distortion strains the crystal by up to 0.2%, which is averaged out in the structure that is given."]}, "run_times": {"this_property": ["Our DFT code, r²SCAN single point with Bader charges (14 atoms, 630 k-points, spin-polarised): 91 s on 16 vCPUs (AMD EPYC)."]}}